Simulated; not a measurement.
{"formula": "MgZn3Se4", "space_group": "P-43m", "property": "a dopant's or impurity's charge states, levels and formation energy", "of": {"defect": "Nb on Mg's site"}, "series": ["Guests on Mg's site in MgZn3Se4 (P-43m)", "Nb on Mg's site in different crystals"], "results": {"r²SCAN": {"method": {"name": "r²SCAN supercell at one k-point, searched from several starting structures in PBEsol, corrected for its size, and set against HSE06's band edges, with the energies of the states that are stable or nearly so from a larger supercell of 96 atoms", "program": "VASP 6.6.1 for the supercells and the alignment of the band edges, and our DFT code for the host's permittivities, gap in HSE06 and competing phases, with our own scripts for the search, the relaxations and the size correction", "known_error": "As it's run here, against 33 measured levels of 4d and 5d metals on a site (21 in Si or Ge), this method was 0.18 eV off on average, or 14% of the gap (35% at worst), and mostly too high, where guessing mid-gap is 26% off. Any that it didn't find in the gap (5) count as at its edge. That passed our mark. The tests of the method as it's run here weren't blind: the calculation, and our rules for which values count, were refined after results on those cases had been seen, though nothing was fitted to them. Formation energies were checked only for 8 interstitial 3d metals in Si, and were 0.43 eV (16%) from measured ones on average, and mostly too low.", "formation_energies": "They are VASP's, all lowered by 0.03 eV, which is our DFT code's difference from it on single points at a charge of +1, each with its own elements. That is because VASP's PAW files here are lighter."}, "values": {"host_band_gap_in_HSE06_eV": 2.64, "stable_charges": [3, 2, 1, 0], "transition_levels": [{"charges": "+3/+2", "above_valence_band_eV": 0.32, "below_conduction_band_eV": 2.32}, {"charges": "+2/+1", "above_valence_band_eV": 0.72, "below_conduction_band_eV": 1.91}, {"charges": "+1/0", "above_valence_band_eV": 2.46, "below_conduction_band_eV": 0.17}], "formation_energy_with_fermi_level_at_valence_band_top_eV": {"+3": -0.91, "+2": -0.59, "+1": 0.13, "0": 2.6, "-1": 5.79}, "formation_energy_with_fermi_level_in_mid_gap_eV": 1.45, "growth_for_these_energies": {"favours_the_defect": "most", "chemical_potentials_from_elements_at_0_K_eV": {"Nb": -0.35, "Mg": -1.41}, "in_equilibrium_with": ["the phases into which the crystal would decompose, in its place", "solid NbZn₂ from the Materials Project", "solid ZnSe from the Materials Project", "solid Nb₃Se₄ from the Materials Project", "solid MgSe from the Materials Project"]}, "unpaired_electrons": {"+3": 0, "+2": 1, "+1": 2, "0": 3}, "capture_of_a_carrier": {"charge_before": 2, "captures": "electron", "zero_phonon_line_eV": 1.91, "relaxation_energy_eV": 0.29, "mean_phonon_energy_meV": 23, "huang_rhys_factor": 12.6, "classical_barrier_to_nonradiative_capture_eV": 2.23, "emission_peak_if_radiative_eV": 1.62, "emission_width_at_300_K_eV": 0.3}}, "bader_charges": {"method": "Bader's partition of r²SCAN's density in our DFT code, on VASP's structures and spins, in units of e. They are usually much smaller than formal charges.", "by_the_cell's_charge": {"+3": {"guest": 1.79, "atom_that_it_replaces": 1.64, "nearest_neighbours": [{"element": "Se", "count": 4, "mean_charge": -0.78, "in_the_perfect_crystal": -1.04}]}, "+2": {"guest": 1.66, "atom_that_it_replaces": 1.64, "nearest_neighbours": [{"element": "Se", "count": 4, "mean_charge": -0.84, "in_the_perfect_crystal": -1.04}]}, "+1": {"guest": 1.46, "atom_that_it_replaces": 1.64, "nearest_neighbours": [{"element": "Se", "count": 4, "mean_charge": -0.88, "in_the_perfect_crystal": -1.04}]}, "0": {"guest": 1.21, "atom_that_it_replaces": 1.64, "nearest_neighbours": [{"element": "Se", "count": 4, "mean_charge": -0.92, "in_the_perfect_crystal": -1.04}]}}}, "second_code": {"method": "Our DFT code repeated the stable states in r²SCAN as single points on VASP's structures and spins, with its own PAW files and its own energies of the elements. It then searched each for a lower electronic state, with the spin free and the atoms held. The structures, the band edges, any change in a larger supercell and any hydrogen-like estimate are taken from the first calculation, so those aren't checked.", "levels_above_valence_band": {"(+3/+2)": {"VASP_eV": 0.32, "dft_eV": 0.32, "difference_as_percent_of_the_gap": 0.0}, "(+2/+1)": {"VASP_eV": 0.72, "dft_eV": 0.73, "difference_as_percent_of_the_gap": 0.1}, "(+1/0)": {"VASP_eV": 2.46, "dft_eV": 2.46, "difference_as_percent_of_the_gap": 0.0}}, "formation_energy_from_the_elements_in_mid_gap": {"VASP_eV": 2.54, "dft_eV": 2.51, "difference_as_percent": -1.1}, "search_by_charge": {"+3": "It found no state more than 0.05 eV lower.", "+2": "It found no state more than 0.05 eV lower.", "+1": "It found no state more than 0.05 eV lower.", "0": "It found no state more than 0.05 eV lower."}}, "g0w0": {"method": "Our DFT code ran G₀W₀ from r²SCAN, without spin–orbit coupling, on the host's own cell, with a k-mesh of 3×3×3, and on the defect's closed shells, with the supercell's 48 sites and one k-point. A closed shell's quasiparticle gives the level with the atoms held, and our own code corrects that for the cell's size, taking its charge as a point. VASP's energy of the relaxation that follows is added where an electron leaves, and subtracted where one arrives. A level that takes several electrons at once is the mean of its steps. These levels weren't converged in the cell's size or checked against measurements, and a d or f level can depend strongly on the functional from which G₀W₀ starts.", "host's_gap_eV": 3.07, "levels": {"(+3/+2)": {"r²SCAN's_level_as_percent_of_HSE06's_gap": 12, "G₀W₀'s_level_above_its_valence_band_eV": 0.59, "as_percent_of_its_gap": 19, "steps": [{"from_charge": 3, "to_charge": 2, "G₀W₀'s_level_with_the_atoms_held_eV": 0.84, "r²SCAN's_relaxation_energy_eV": 0.28, "change_in_a_larger_supercell_eV": 0.03}]}}}}, "HSE06": {"method": {"name": "HSE06 supercell at one k-point, with the atoms relaxed from where r²SCAN left them after a search in PBEsol, and corrected for its size, with r²SCAN's changes of energy in a larger supercell of 96 atoms", "program": "Our DFT code, after the semilocal runs in VASP 6.6.1, with our own scripts for the search, the relaxations and the size correction", "known_error": "As it's run here, against 33 measured levels of 4d and 5d metals on a site (21 in Si or Ge), this method was 0.12 eV off on average, or 10% of the gap (32% at worst), and mostly too high, where guessing mid-gap is 26% off. Any that it didn't find in the gap (6) count as at its edge. That passed our mark. The tests of the method as it's run here weren't blind: the calculation, and our rules for which values count, were refined after results on those cases had been seen, though nothing was fitted to them."}, "values": {"host_band_gap_eV": 2.64, "stable_charges": [3, 2, 1, 0], "transition_levels": [{"charges": "+3/+2", "above_valence_band_eV": 0.16, "below_conduction_band_eV": 2.48}, {"charges": "+2/+1", "above_valence_band_eV": 0.63, "below_conduction_band_eV": 2.01}, {"charges": "+1/0", "above_valence_band_eV": 2.42, "below_conduction_band_eV": 0.22}], "capture_of_a_carrier": {"charge_before": 2, "captures": "electron", "zero_phonon_line_eV": 2.01, "relaxation_energy_eV": 0.33, "mean_phonon_energy_meV": 24, "huang_rhys_factor": 13.5, "classical_barrier_to_nonradiative_capture_eV": 2.17, "emission_peak_if_radiative_eV": 1.68, "emission_width_at_300_K_eV": 0.32}}}, "DD-RSH-CAM": {"method": {"name": "DD-RSH-CAM supercell at one k-point, with the atoms relaxed from where r²SCAN left them after a search in PBEsol, and corrected for its size, with r²SCAN's changes of energy in a larger supercell of 96 atoms", "program": "Our DFT code, after the semilocal runs in VASP 6.6.1, with our own scripts for the search, the relaxations and the size correction", "known_error": "As it's run here, against 31 measured levels of 4d and 5d metals on a site (21 in Si or Ge), this method was 0.17 eV off on average, or 13% of the gap (32% at worst), and mostly too high, where guessing mid-gap is 25% off. Any that it didn't find in the gap (6) count as at its edge. That passed our mark. It gave no value for 2 more. The tests of the method as it's run here weren't blind: the calculation, and our rules for which values count, were refined after results on those cases had been seen, though nothing was fitted to them."}, "values": {"host_band_gap_eV": 3.37, "stable_charges": [3, 2, 1, 0], "transition_levels": [{"charges": "+3/+2", "above_valence_band_eV": 0.34, "below_conduction_band_eV": 3.03}, {"charges": "+2/+1", "above_valence_band_eV": 0.82, "below_conduction_band_eV": 2.55}, {"charges": "+1/0", "above_valence_band_eV": 2.76, "below_conduction_band_eV": 0.61}]}}}, "formation_energy_from_the_elements_in_mid_gap": {"about": "The guest comes from its element at 0 K, and any atom that it replaces returns to its own, so no compound limits their chemical potentials. The Fermi level is in the middle of HSE06's gap, and each method has its own lowest charge there. The elements have r²SCAN's structures and magnetic orders in each method, but for weak moments and moves worth under 0.05 eV, and any change that r²SCAN found in a larger supercell is added in each. Unless it's noted otherwise, the r²SCAN and rev-vdW-DF2 values are VASP's, shifted by our DFT code's difference from it on single points in r²SCAN. The HSE06 value comes from the same code and supercells as its levels, with no dispersion forces. The rev-vdW-DF2 value comes from single points in VASP on r²SCAN's structures and spins, at each charge within 0.5 eV of the lowest in r²SCAN. HSE06's and rev-vdW-DF2's formation energies haven't been checked against measurements. HSE06's value rests on elemental Nb, and a hybrid is poorly suited to a metal with partly filled d bands.", "r²SCAN": {"program": "VASP, shifted towards our DFT code", "charge": 1, "energy_eV": 2.51}, "HSE06": {"program": "our DFT code", "charge": 1, "energy_eV": 2.33, "by_charge_with_fermi_level_at_valence_band_top_eV": {"+3": 0.22, "+2": 0.38, "+1": 1.01, "0": 3.43}}, "rev-vdW-DF2": {"program": "VASP, shifted towards our DFT code", "charge": 1, "energy_eV": 2.92}, "agreement": {"on_the_sign": "they agree", "spread_eV": 0.59, "spread_as_percent_of_the_mean_size": 23}}, "explaining_quantities": {"about": "These are for the first supercell, and the charges that came out stable, except those whose energy is only an estimate. Each functional relaxes from the last one's structure, and stops once it's predicted to gain under 8 meV more (16 in r²SCAN, after its first step), so distances may be a few hundredths of an Å off its own minimum, or still the last one's. One k-point can split bonds that should be equal, by as much as 6% for a soft centre in a narrow gap, and so a splitting of that size doesn't show a real distortion. A guest's move off its site may be false too. Orbitals are Kohn–Sham ones at the supercell's one k-point, which misses the band edges, and count from that functional's own valence-band top with no correction for the cell's charge, so they aren't transition levels. The nearest atoms needn't all be bonded.", "host_band_edges_on_r²SCAN's_structure_with_the_mean_potentials_aligned": {"r²SCAN": {"valence_band_top_eV": 0.0, "conduction_band_bottom_eV": 2.12}, "HSE06": {"valence_band_top_eV": -0.35, "conduction_band_bottom_eV": 2.29}}, "host_static_permittivity_in_r²SCAN_principal_values": [8.8, 8.8, 8.8], "r²SCAN": {"moments_and_shares": "within VASP's atomic spheres", "nearest_atoms_of_the_replaced_atom_Å": {"Se": [2.54, 2.54, 2.54, 2.54]}, "by_charge": {"+3": {"nearest_atoms_Å": {"Se": [2.43, 2.44, 2.44, 2.44]}, "guest_off_its_site_Å": 0.02, "largest_move_of_a_host_atom_Å": 0.18, "the_cell's_moment_μB": 0, "highest_filled_orbital": {"eV": -0.54, "percent_on_the_guest": 0}, "lowest_empty_orbital": {"eV": 0.94, "percent_on_the_guest": 70}}, "+2": {"nearest_atoms_Å": {"Se": [2.49, 2.49, 2.49, 2.49]}, "guest_off_its_site_Å": 0.01, "largest_move_of_a_host_atom_Å": 0.12, "the_cell's_moment_μB": 1, "moment_on_the_guest_μB": 0.76, "highest_filled_orbital": {"eV": 0.49, "percent_on_the_guest": 68}, "lowest_empty_orbital": {"eV": 0.97, "percent_on_the_guest": 72}}, "+1": {"nearest_atoms_Å": {"Se": [2.55, 2.55, 2.55, 2.55]}, "guest_off_its_site_Å": 0.01, "largest_move_of_a_host_atom_Å": 0.06, "the_cell's_moment_μB": 2, "moment_on_the_guest_μB": 1.43, "highest_filled_orbital": {"eV": 0.75, "percent_on_the_guest": 72}, "lowest_empty_orbital": {"eV": 2.4, "percent_on_the_guest": 67}}, "0": {"nearest_atoms_Å": {"Se": [2.57, 2.6, 2.61, 2.61]}, "guest_off_its_site_Å": 0.22, "largest_move_of_a_host_atom_Å": 0.23, "the_cell's_moment_μB": 3, "moment_on_the_guest_μB": 1.92, "highest_filled_orbital": {"eV": 2.15, "percent_on_the_guest": 69}, "lowest_empty_orbital": {"eV": 2.92, "percent_on_the_guest": 66}}}}, "HSE06": {"moments_and_shares": "Hirshfeld's and Voronoi's, in our DFT code", "nearest_atoms_of_the_replaced_atom_Å": {"Se": [2.54, 2.54, 2.54, 2.54]}, "by_charge": {"+3": {"nearest_atoms_Å": {"Se": [2.42, 2.42, 2.42, 2.43]}, "guest_off_its_site_Å": 0.02, "largest_move_of_a_host_atom_Å": 0.18, "the_cell's_moment_μB": 0, "highest_filled_orbital": {"eV": -0.58, "percent_on_the_guest": 0}, "lowest_empty_orbital": {"eV": 1.53, "percent_on_the_guest": 57}}, "+2": {"nearest_atoms_Å": {"Se": [2.48, 2.48, 2.48, 2.48]}, "guest_off_its_site_Å": 0.01, "largest_move_of_a_host_atom_Å": 0.11, "the_cell's_moment_μB": 1, "moment_on_the_guest_μB": 0.83, "highest_filled_orbital": {"eV": 0.29, "percent_on_the_guest": 51}, "lowest_empty_orbital": {"eV": 1.64, "percent_on_the_guest": 60}}, "+1": {"nearest_atoms_Å": {"Se": [2.53, 2.53, 2.53, 2.53]}, "guest_off_its_site_Å": 0.0, "largest_move_of_a_host_atom_Å": 0.06, "the_cell's_moment_μB": 2, "moment_on_the_guest_μB": 1.61, "highest_filled_orbital": {"eV": 0.61, "percent_on_the_guest": 57}, "lowest_empty_orbital": {"eV": 3.04, "percent_on_the_guest": 51}}, "0": {"nearest_atoms_Å": {"Se": [2.56, 2.59, 2.6, 2.6]}, "guest_off_its_site_Å": 0.23, "largest_move_of_a_host_atom_Å": 0.24, "the_cell's_moment_μB": 3, "moment_on_the_guest_μB": 2.28, "highest_filled_orbital": {"eV": 2.15, "percent_on_the_guest": 56}, "lowest_empty_orbital": {"eV": 3.59, "percent_on_the_guest": 48}}}}, "DD-RSH-CAM": {"moments_and_shares": "Hirshfeld's and Voronoi's, in our DFT code", "nearest_atoms_of_the_replaced_atom_Å": {"Se": [2.53, 2.53, 2.53, 2.53]}, "by_charge": {"+3": {"nearest_atoms_Å": {"Se": [2.41, 2.41, 2.41, 2.41]}, "guest_off_its_site_Å": 0.02, "largest_move_of_a_host_atom_Å": 0.18, "the_cell's_moment_μB": 0, "highest_filled_orbital": {"eV": -0.58, "percent_on_the_guest": 0}, "lowest_empty_orbital": {"eV": 2.1, "percent_on_the_guest": 56}}, "+2": {"nearest_atoms_Å": {"Se": [2.46, 2.46, 2.47, 2.47]}, "guest_off_its_site_Å": 0.01, "largest_move_of_a_host_atom_Å": 0.11, "the_cell's_moment_μB": 1, "moment_on_the_guest_μB": 0.84, "highest_filled_orbital": {"eV": 0.18, "percent_on_the_guest": 46}, "lowest_empty_orbital": {"eV": 2.24, "percent_on_the_guest": 59}}, "+1": {"no_atom_moved_in_this_functional": true, "nearest_atoms_Å": {"Se": [2.53, 2.53, 2.53, 2.54]}, "guest_off_its_site_Å": 0.01, "largest_move_of_a_host_atom_Å": 0.06, "the_cell's_moment_μB": 2, "moment_on_the_guest_μB": 1.64, "highest_filled_orbital": {"eV": 0.43, "percent_on_the_guest": 53}, "lowest_empty_orbital": {"eV": 3.67, "percent_on_the_guest": 51}}, "0": {"nearest_atoms_Å": {"Se": [2.58, 2.61, 2.61, 2.61]}, "guest_off_its_site_Å": 0.23, "largest_move_of_a_host_atom_Å": 0.27, "the_cell's_moment_μB": 3, "moment_on_the_guest_μB": 2.34, "highest_filled_orbital": {"eV": 2.14, "percent_on_the_guest": 56}, "lowest_empty_orbital": {"eV": 4.27, "percent_on_the_guest": 47}}}}}, "structure": {"host": {"relaxed_in": "r²SCAN", "relaxed_by": "our DFT code", "cell": {"a": 5.738}, "sites": [["Mg", "1a", 0, 0, 0], ["Zn", "3c", 0, 0.5, 0.5], ["Se", "4e", 0.2562, 0.2562, 0.2562]], "starting_structure": "an ordered model of a disordered alloy, made by putting other elements into a structure from the Materials Project or the Crystallography Open Database and relaxing it with the learned potential PET-OMat"}, "defect_in_r²SCAN": {"supercell_vectors_Å": [[-5.738, -5.738, 5.738], [-5.738, 5.738, 5.738], [-5.738, 0.0, -11.475]], "the_16_nearest_atoms_from_the_guest_by_charge_Å": {"+3": [["Se", 1.41, 1.4, 1.4], ["Se", -1.4, -1.41, 1.41], ["Se", -1.41, 1.4, -1.41], ["Se", 1.41, -1.41, -1.41], ["Zn", -2.94, 0.11, 2.94], ["Zn", -2.93, -2.95, -0.16], ["Zn", -0.13, -2.94, -2.95], ["Zn", -0.09, 2.93, 2.96], ["Zn", 2.94, -2.95, 0.14], ["Zn", 2.97, 2.93, -0.1], ["Zn", 0.15, -2.95, 2.95], ["Zn", 2.95, 0.11, -2.95], ["Zn", -2.97, 2.94, 0.09], ["Zn", 0.1, 2.93, -2.97], ["Zn", -2.96, -0.14, -2.96], ["Zn", 2.98, -0.15, 2.96]], "+2": [["Se", -1.42, 1.46, -1.42], ["Se", 1.43, 1.46, 1.41], ["Se", -1.42, -1.47, 1.43], ["Se", 1.42, -1.47, -1.43], ["Zn", -2.9, -2.91, -0.1], ["Zn", 2.91, -2.9, 0.09], ["Zn", -2.91, 0.08, 2.91], ["Zn", 0.1, -2.92, 2.9], ["Zn", -0.05, 2.9, 2.92], ["Zn", -0.09, -2.92, -2.91], ["Zn", 0.06, 2.91, -2.93], ["Zn", -2.93, 2.91, 0.05], ["Zn", 2.92, 0.08, -2.92], ["Zn", 2.93, -0.09, 2.92], ["Zn", -2.92, -0.09, -2.93], ["Zn", 2.94, 2.92, -0.06]], "+1": [["Se", 1.47, 1.46, 1.47], ["Se", -1.47, 1.46, -1.48], ["Se", -1.47, -1.48, 1.47], ["Se", 1.47, -1.47, -1.47], ["Zn", -2.89, -2.89, -0.05], ["Zn", -0.03, 2.89, 2.9], ["Zn", -2.9, 2.89, 0.02], ["Zn", 2.89, -2.89, 0.04], ["Zn", 0.04, -2.9, 2.89], ["Zn", -2.9, 0.02, 2.89], ["Zn", -0.04, -2.89, -2.9], ["Zn", 0.03, 2.89, -2.91], ["Zn", 2.91, 2.89, -0.03], ["Zn", 2.9, 0.02, -2.9], ["Zn", 2.91, -0.05, 2.89], ["Zn", -2.9, -0.04, -2.9]], "0": [["Se", 1.56, -1.34, -1.55], ["Se", -1.62, -1.24, 1.62], ["Se", -1.53, 1.63, -1.35], ["Se", 1.37, 1.62, 1.53], ["Zn", -0.08, -2.69, -2.84], ["Zn", 2.85, -2.68, 0.08], ["Zn", -0.09, -2.65, 2.96], ["Zn", -2.96, -2.65, 0.09], ["Zn", -2.94, 0.19, -2.79], ["Zn", 2.8, 0.19, 2.94], ["Zn", 2.88, 0.25, -2.88], ["Zn", -0.08, 3.04, -2.77], ["Zn", 2.78, 3.04, 0.08], ["Zn", -0.06, 3.05, 2.93], ["Zn", -2.93, 3.05, 0.08], ["Zn", -3.0, 0.22, 3.01]]}}}, "notes": {"on all the methods": ["Charges from +3 to −3 were calculated, in a supercell of 48 atoms whose images lie 9.9 Å apart. There, at one mean-value k-point, away from Γ, VASP relaxed 59 defect structures with PBEsol, and then, with r²SCAN, the best at each charge that the defect held. A relaxation stops, often at its first step in the second functional, once it is predicted to gain under 4 meV more in the first or 8 meV in the second (16 after its first step), and that gain is counted. One that runs out of steps may have up to 50 meV left. The size correction (after Kumagai and Oba) uses a static permittivity of 8.8. Of the structures in PBEsol, 16 began from random distortions, at charges of +3, +2, +1 and 0. Where PBEsol left other forms near the best there, the lowest few were relaxed in r²SCAN too. Last, five in PBEsol began from the best structure of a nearby charge, which led to a lower state at a charge of −1. That stage, with its finds carried to nearby charges, lowered the first supercell's own state by 0.11 eV at −1.", "Only the nearest neighbours are listed, so longer bonds may be left out.", "Every value leaves out spin–orbit coupling, which in r²SCAN narrows the host's gap by 0.12 eV (6%).", "The host was relaxed with its symmetry kept. On a coarser k-mesh that both codes took, VASP's gap with the supercell's PAW files differs from our DFT code's in HSE06 by −0.017 eV (−0.7%), and in DD-RSH-CAM by −0.040 eV (−1.2%).", "DD-RSH-CAM's share of exact exchange comes from the electronic permittivity in r²SCAN, and wasn't made self-consistent. Fitted to the screening in the random-phase approximation on r²SCAN's bands, its inverse range is 1.21 Å⁻¹.", "The search can still miss a lower structure. In 91 settled defects of a random sample, twelve further random starting structures at each charge that they held lowered the least energy at some Fermi level by over 0.1 eV in 11, in r²SCAN's first supercell. The median of those falls was 0.4 eV (17% of the gap), and the largest 1.9 eV. Counting unstable charges too, 27 of 424 states fell by over 0.1 eV. This record's values include no such further random structures.", "At a charge of −1, the search's last stage replaced its earlier state, for a gain of under 0.5 eV. That earlier state could still be the lower in a larger supercell or a hybrid.", "To scale any error here, 0.1 eV is 3.8% of this crystal's gap in HSE06. The tests and other runs of ours that the methods' notes cite mostly used earlier builds of the programs."], "on r²SCAN": ["Aligned by the mean electrostatic potential, HSE06's valence-band top lies 0.35 eV below r²SCAN's, and its conduction-band bottom 0.17 eV above r²SCAN's, whose gap is 2.12 eV with the supercell's settings. Unless it is said below, a deep level stays put while those edges move, so its depth changes by that edge's shift.", "With r²SCAN, VASP also relaxed the states that are stable or nearly so in a larger supercell, of 96 atoms whose images lie 14.1 Å apart, and corrected them likewise. That changed their energies by −0.09 eV at +3, −0.06 eV at +2, −0.03 eV at +1 and −0.02 eV at 0. The results include those changes, while the structures and the relaxation that follows a capture are the first cell's. Any other charge takes the change of the nearest one that was repeated. Counting from the valence-band top, the first cell alone gave (+3/+2) at 0.29 eV; (+2/+1) at 0.70 eV; (+1/0) at 2.45 eV.", "These energies put the crystal 14 meV per atom above its competing phases of other formulas, which is within the functional's error, so it is taken as level with them, which narrows the chemical potentials' range or fixes them.", "At a charge of +2 the defect can capture an electron from the conduction-band bottom, which frees 1.91 eV. The atoms then move, by 2.1 amu^½ Å in mass-weighted distance, and give 0.29 eV to phonons, so the emission peaks at 1.62 eV. Of that relaxation, 0.08 eV is the correction for the cell's size, mostly for the ions' polarisation beyond it. The motion and its forces are only those within the cell. By the forces that set off that motion, the phonons' mean energy is 23 meV, and so the Huang–Rhys factor is 13. That makes the band 0.19 eV wide at half its height in the cold, and 0.30 eV at 300 K. The two states' parabolas cross 2.2 eV up, which is the classical barrier to capture without light. Any error in HSE06's gap passes into these energies. Stiff modes rule the phonons' mean energy, so the Huang–Rhys factor is a lower bound. This isn't the light of a transition within Nb's own d or f shells, which wasn't calculated. In our tests of an earlier version of this method in GaN, emission peaks were 0.15 to 0.9 eV too low, or 4 to 26% of its gap.", "Where Nb has a partly filled d or f shell, its levels are less sure, since r²SCAN misplaces such a shell.", "With the Fermi level at the valence-band top, the formation energy is 8.94 eV at a charge of −2 and 12.20 eV at −3. By these runs those charges are never stable, and in a larger cell the defect may not keep them.", "With the Fermi level less than 0.30 eV above the valence-band top its energy is below zero, so it would form until it had pushed the Fermi level back.", "The size correction reaches 2.0 eV in the first supercell, so the energy at a charge of +3 is less sure. The level (+3/+2) lies inside r²SCAN's own valence band, and would leave the gap if it moved with that edge to HSE06's. HSE06 often makes so wide a gap too narrow, by a few tenths of an eV or, in the widest, by over 2 eV, so levels may lie further from one edge or both than is given, and one just inside the true gap may be missed. The edges' error also passes into the formation energies of charged states, and of those with a shallow or localised carrier.", "The chemical potentials rest on energies at 0 K in r²SCAN, by our DFT code, of the elements, the host and any competing phases, each relaxed within its symmetry and searched for lower magnetic states in small cells. Those phases were picked from lists of known and predicted crystals by earlier calculations and learned potentials' estimates, so one may have been missed. Unmeasured cells that seem to be only the host with a little of the guest weren't counted."], "on HSE06": ["Our DFT code then relaxed the perfect cell and seven of the defect's structures in HSE06, on the same lattice. The perfect cell's atoms hardly moved. The valence-band top and the gap of 2.64 eV are HSE06's by our DFT code for the crystal's own cell, whose atoms were relaxed likewise, but on a k-mesh and with its symmetry kept. That hardly changed the gap.", "At each structure's end our DFT code searched for a lower electronic state, with the net spin free. The atoms were held in that search, so it can miss a state that is lower only once they have moved. For the states that count it found none more than 0.03 eV lower.", "With r²SCAN, VASP also relaxed the states that are stable or nearly so in a larger supercell, of 96 atoms whose images lie 14.1 Å apart, and corrected them likewise. That changed their energies by −0.09 eV at +3, −0.06 eV at +2, −0.03 eV at +1 and −0.02 eV at 0. HSE06 wasn't run in that cell, and its energies at those charges are given the same changes. Any other charge takes the change of the nearest one that was repeated.", "As the Fermi level rises through the gap, the defect's charge goes from +3 to +2, then +1, then 0. (+3/+2) lies 0.16 eV above the valence-band top and 2.48 eV below the conduction-band bottom. (+2/+1) lies 0.63 eV above the valence-band top and 2.01 eV below the conduction-band bottom. (+1/0) lies 2.42 eV above the valence-band top and 0.22 eV below the conduction-band bottom. No negative state was found to be stable in the gap.", "Counting from the valence-band top, the study from r²SCAN's energies, in the same gap, has (+3/+2) at 0.32 eV; (+2/+1) at 0.73 eV; (+1/0) at 2.46 eV.", "The defect's own relaxation in HSE06 gained 0.01 eV at +3, 0.01 eV at +2, 0.00 eV at +1, 0.01 eV at 0, 0.01 eV at −1, 0.01 eV at −2 and 0.02 eV at −3.", "At a charge of +2 the defect can capture an electron from the conduction-band bottom, which frees 2.01 eV. The atoms then move, by 2.1 amu^½ Å in mass-weighted distance, and give 0.33 eV to phonons, so the emission peaks at 1.68 eV. Of that relaxation, 0.08 eV is the correction for the cell's size, mostly for the ions' polarisation beyond it. The motion and its forces are only those within the cell. By the forces that set off that motion, the phonons' mean energy is 24 meV, and so the Huang–Rhys factor is 13. That makes the band 0.21 eV wide at half its height in the cold, and 0.32 eV at 300 K. The two states' parabolas cross 2.2 eV up, which is the classical barrier to capture without light. Any error in HSE06's gap passes into these energies. Stiff modes rule the phonons' mean energy, so the Huang–Rhys factor is a lower bound. This isn't the light of a transition within Nb's own d or f shells, which wasn't calculated. This hybrid's light, as it's calculated here, wasn't checked against measurement.", "Where Nb has a partly filled d or f shell, its levels are less sure, since its starting structures and spins come from semilocal functionals, and a hybrid too can misplace such a shell. That near the valence-band top, and at so high a charge, (+3/+2) may not lie in the gap at all, given the error of the correction for the cell's size.", "HSE06 often makes so wide a gap too narrow, by a few tenths of an eV or, in the widest, by over 2 eV, so levels may lie further from one edge or both than is given, and one just inside the true gap may be missed."], "on DD-RSH-CAM": ["Our DFT code then relaxed the perfect cell and seven of the defect's structures in DD-RSH-CAM, on the same lattice. The perfect cell's atoms moved by up to 0.02 Å, which gained 0.03 eV, and the defect's structures were given the same moves beforehand. The valence-band top and the gap of 3.37 eV are DD-RSH-CAM's by our DFT code for the crystal's own cell, whose atoms were relaxed likewise, but on a k-mesh and with its symmetry kept. That widened the gap by 0.01 eV. DD-RSH-CAM's share of exact exchange falls from 100% at short range to 17% at long range, which is the inverse of the crystal's electronic permittivity, and is half way between at 0.4 Å.", "At each structure's end our DFT code searched for a lower electronic state, with the net spin free. The atoms were held in that search, so it can miss a state that is lower only once they have moved. For the states that count it found none more than 0.03 eV lower.", "With r²SCAN, VASP also relaxed the states that are stable or nearly so in a larger supercell, of 96 atoms whose images lie 14.1 Å apart, and corrected them likewise. That changed their energies by −0.09 eV at +3, −0.06 eV at +2, −0.03 eV at +1 and −0.02 eV at 0. DD-RSH-CAM wasn't run in that cell, and its energies at those charges are given the same changes. Any other charge takes the change of the nearest one that was repeated.", "No negative state was found to be stable in the gap (though the crossing (0/−1) lies only 0.31 eV inside the conduction band).", "Counting from the valence-band top, the study from r²SCAN's energies, in HSE06's gap of 2.6 eV, has (+3/+2) at 0.32 eV; (+2/+1) at 0.73 eV; (+1/0) at 2.46 eV. That puts (+3/+2) 2.32 eV, (+2/+1) 1.91 eV and (+1/0) 0.17 eV below HSE06's conduction-band bottom.", "At a charge of +3, it has 4 Se at 2.41 Å, where Mg had 4 Se at 2.53 Å. At a charge of +2, with one unpaired electron and 83% of the atoms' spin on one Nb, it has 4 Se at 2.46 Å, where Mg had 4 Se at 2.53 Å. At a charge of +1, with two unpaired electrons and 82% of the atoms' spin on one Nb, it has 4 Se at 2.53 Å, where Mg had 4 Se at 2.53 Å. At a charge of 0, with three unpaired electrons and 78% of the atoms' spin on one Nb, it has 4 Se at 2.60 Å, where Mg had 4 Se at 2.53 Å.", "The defect's own relaxation in DD-RSH-CAM gained 0.01 eV at +3, 0.00 eV at +2, 0.00 eV at +1, 0.01 eV at 0, 0.01 eV at −1, 0.05 eV at −2 and 0.05 eV at −3.", "Of that relaxation, 0.09 eV is the correction for the cell's size, mostly for the ions' polarisation beyond it. The motion and its forces are only those within the cell. By the forces that set off that motion, the phonons' mean energy is 26 meV, and so the Huang–Rhys factor is 15. That makes the band 0.24 eV wide at half its height in the cold, and 0.35 eV at 300 K. The two states' parabolas cross 3.0 eV up, which is the classical barrier to capture without light. Any error in DD-RSH-CAM's gap passes into these energies. Stiff modes rule the phonons' mean energy, so the Huang–Rhys factor is a lower bound. This isn't the light of a transition within Nb's own d or f shells, which wasn't calculated. This hybrid's light, as it's calculated here, wasn't checked against measurement.", "Where Nb has a partly filled d or f shell, its levels are less sure, since its starting structures and spins come from semilocal functionals, and a hybrid too can misplace such a shell."]}, "run_times": ["HSE06 single point, with a search for lower states, in our DFT code, 2 runs (48 atoms): 113 to 179 s each on 8 vCPUs (AMD EPYC).", "HSE06 relaxation, with a search for lower states, in our DFT code, 8 runs (48 atoms): 54 to 820 s each on 8 vCPUs (AMD EPYC, Intel Xeon).", "HSE06 band edges of the host in our DFT code (8 atoms): 8 s on 16 vCPUs (AMD EPYC).", "HSE06 relaxation of the host's own cell in our DFT code (8 atoms): 14 s on 8 vCPUs (AMD EPYC).", "HSE06 band edges of the host in our DFT code (8 atoms): 13 s on 8 vCPUs (AMD EPYC).", "DD-RSH-CAM single point, with a search for lower states, in our DFT code, 2 runs (48 atoms): 151 to 499 s each on 8 vCPUs (AMD EPYC, Intel Xeon).", "DD-RSH-CAM relaxation, with a search for lower states, in our DFT code, 8 runs (48 atoms): 108 to 1,309 s each on 8 vCPUs (AMD EPYC, Intel Xeon).", "DD-RSH-CAM band edges of the host in our DFT code (8 atoms): 13 s on 16 vCPUs (AMD EPYC).", "DD-RSH-CAM relaxation of the host's own cell in our DFT code (8 atoms): 32 s on 8 vCPUs (Intel Xeon).", "DD-RSH-CAM band edges of the host in our DFT code (8 atoms): 18 s on 8 vCPUs (Intel Xeon).", "HSE06 single point of a reference in our DFT code, 2 runs (1 to 2 atoms): 17 to 20 s each on 8 vCPUs (AMD EPYC).", "r²SCAN single point, with a search for lower states, in our DFT code, 5 runs (48 atoms): 40 to 269 s each on 8 vCPUs (AMD EPYC, Intel Xeon).", "r²SCAN single point of a reference in our DFT code, 2 runs (1 to 2 atoms): 3 to 13 s each on 8 vCPUs (AMD EPYC, Intel Xeon).", "G₀W₀ of the host in our DFT code (8 atoms): 21 s on 16 vCPUs (Intel Xeon).", "G₀W₀ of a doped supercell in our DFT code (48 atoms): 71 s on 16 vCPUs (AMD EPYC)."]}